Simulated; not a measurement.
{"formula": "La2Ga3Al", "space_group": "Fmmm", "property": "Bader charges", "method": {"name": "r²SCAN, with Bader's analysis of the density", "program": "our DFT code", "known_error": "In our tests on over 100 crystals, our DFT code's and VASP's mean charges of an element differed by 0.01 e in the median, and by about 0.3 e at most, in perchlorates, where our DFT code's match a calculation with all the electrons."}, "notes": ["A Bader charge is not an oxidation state: in a salt it's usually smaller, and in an alloy it also counts how the atoms share the space.", "Our own script averages the atoms' charges, and gives any maximum of the density on a bond between two like atoms of a non-metal or metalloid to those atoms.", "Electrons between the atoms, as in an electride, count as an atom's unless the density has a maximum there."], "structure": {"cell": {"a": 8.657, "b": 8.998, "c": 14.984}, "sites": [["La", "8f", 0.25, 0.25, 0.25], ["La", "8h", 0, 0.2465, 0], ["Ga", "8i", 0, 0, 0.1662], ["Ga", "16n", 0.2502, 0, 0.417], ["Al", "8i", 0, 0, 0.3337]], "relaxed_in": "r²SCAN", "starting_structure": "a calculated one from the Alexandria database"}, "values": {"mean_charges_e": {"La": 1.45, "Ga": -1.17, "Al": 0.63}, "mean_basin_volumes_Å3": {"La": 24.5, "Ga": 26.6, "Al": 17.0}}, "ground_state": {"method": "r²SCAN", "program": "our DFT code", "energy_above_hull_meV_per_atom": 2, "magnetic_order": "none"}, "run_times": {"this_property": ["Our DFT code, r²SCAN single point with Bader charges (12 atoms, 360 k-points): 20 s on 16 vCPUs (AMD EPYC)."]}}